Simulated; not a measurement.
{"fragment": "Al(N(CH3)2)3", "formula": "AlC6H18N3", "covered_by": "iPr-amd*, 2 in the cell, or 1.2 a nm²", "abbreviations": {"iPr-amd": "N,N'-diisopropylacetamidinate, C8H17N2"}, "face": "NiAl(110)", "about": "Part of a network of reactions for the thermal atomic layer deposition of NiAl on itself. The slab was cut from the crystal at rev-vdW-DF2's lattice (a = 2.881 Å), and is 6.2 Å thick, with its lowest 50% of atoms held and Al and Ni outermost. In rev-vdW-DF2 it had the lowest surface energy of 8 endings of 5 low-index faces that aren't polar, each in its smallest cell, at chemical potentials midway between those of the film's equilibria with its two neighbouring solids. In rev-vdW-DF2's tests of this slab with Cl, CO and an adatom, a finer k-mesh than the energies' moved an energy of adsorption by up to 0.02 eV (1.2%), a wider cell (where the site was the same) by 0.01 eV (1.1%), and more held layers by 0.04 eV (2.9%), where the percentages are of those energies' mean size.", "method": "Plane-wave PAW DFT in our DFT code. rev-vdW-DF2 made the structures and vibrations, from starts that learned potentials proposed, and r²SCAN+rVV10, optB88-vdW and RPBE are single points on those structures. optB88-vdW is close kin to rev-vdW-DF2, so their agreement shows little. RPBE has no dispersion, so it binds large fragments too weakly, to the slab and to each other. A star marks what is adsorbed. Energies are electronic, with no zero-point energy unless they say so. PET-MAD ran with D3 dispersion. The slab is Al56Ni56, with its lowest 56 atoms held, in a cell of 1.64 nm² by 27.5 Å, with a dipole correction. Its k-mesh is 2×2 shifted for structures and 3×3 for energies, which are extrapolated from a Gaussian smearing of 0.2 eV. Each energy had a search for lower electronic states. rev-vdW-DF2's also tested for a magnet, and the other methods have spin only where it found one. In a bond or a structure the slab's atoms are marked (s) and the layer's (l), and z is from the slab's highest atom under the layer alone. Atoms count as bonded within 1.22 times the sum of their covalent radii plus 0.1 Å, and hollows of different stacking aren't told apart. Wavenumbers are with the slab held still, so by the reduced mass the stretch of a bond to one of its atoms is too low, by up to about half where that atom is much the lighter. The layer is held still too, so the stretch of a heavy atom's bond to one of its light atoms can be several times too low. The layer's copies are spectators, and whatever the equation names is added to them. Every structure has that same count, which stay whole on the slab but are arranged anew, and its energy is taken against the layer alone, as its own search arranged it, which needn't be the lowest way. What is added can squeeze the spectators into the rest of a small cell, which can cost more than on a wide face at this coverage. Only a metal atom that is added, bare or in a complex, may bond to spectators, and not if one of its ligands is their like. Any other bond to one counts as another species, and so as another step. Whether such a layer would form, or last at a process's temperature, isn't tested here.", "the_layer_alone_in_rev-vdW-DF2": {"copies_by_their_bonds": {"N to 1 Al (×2)": 2}}, "known_errors": ["Against 9 binding energies of H, O and small molecules on Ru, Rh and Ir, derived from measurements, the mean absolute error was 0.33 eV (29% of the mean size) in rev-vdW-DF2, 0.49 (43%) in r²SCAN+rVV10, 0.33 (29%) in optB88-vdW and 0.29 (25%) in RPBE. In rev-vdW-DF2, all of them were too strong. RPBE's error is mostly that of NH₃ and two alkanes, which it binds too weakly or not at all. In rev-vdW-DF2, 7 differences between them of over 0.2 eV (0.61 on average) were 25% off, and 100% had the right sign. So rev-vdW-DF2 missed our pass mark (0.2 eV and 25%, with differences under 50% off and 85% right in sign). Trends between faces are barely tested. No measured case had a halogen, a precursor or a large ligand, or was on Mo or a compound.", "In all 26 whole reactions that were checked against tabulated enthalpies (of metal halides, carbonyls and RuO₄), all four methods put the way from the gaseous precursor to the film too far uphill, by a mean 1.6 to 1.9 eV a molecule (47% to 57% of the mean size). Their spread doesn't show this error, and how it's shared among the steps is unknown.", "That check is of clean faces. Among spectators only two values were checked, water's binding among O on Ru and CO's barrier to burning among O on Rh (with 0.44 of a layer, against the measured 0.5), and the mean absolute error was 0.18 eV (20% of the mean size) in rev-vdW-DF2, 0.33 (37%) in r²SCAN+rVV10, 0.18 (21%) in optB88-vdW and 0.27 (30%) in RPBE. These are too few for a pass.", "A lower arrangement may exist. A fragment that is no step's reactant has seldom had such a start.", "Of 161 random states and tops on covered faces, a search twice as long from another seed found one lower by over 0.1 eV for 29 (18%), by 1.12 eV at most, and only a higher one for 25. It found one for 1 of the 2 that had none.", "In 14 random cases with no spin in the narrower cells, VASP's r²SCAN+rVV10 gave the saddles' heights over their two ends within 0.008 eV of this program's on average (1.0% of their mean size), and 0.04 eV at worst."], "search": "The learned potential PET-MAD relaxed 56 starts, and then 32 changes to the lowest. The starts brought the free molecule down onto the layer or into a hole in it, or took its poses from the clean face, so a lower form may lie behind a barrier. Another learned potential relaxed the lowest again. DFT relaxed 6 of the proposed structures. The given state is from one that was taken from the path of a step.", "reaction": "Al(N(CH3)2)3(g) → Al(N(CH3)2)3*", "its_energy_eV": {"covered": {"rev-vdW-DF2": -1.64, "r²SCAN+rVV10": -1.87, "optB88-vdW": -1.89, "RPBE": 1.32, "range": "3.21 eV, 191% of their mean size (0.25 eV without RPBE)", "signs": "differ, but only by RPBE's"}, "clean": {"rev-vdW-DF2": -2.57, "r²SCAN+rVV10": -2.76, "optB88-vdW": -2.69, "RPBE": -0.75}}, "rise_from_the_clean_face_eV": {"rev-vdW-DF2": 0.93, "r²SCAN+rVV10": 0.89, "optB88-vdW": 0.8, "RPBE": 2.07, "range": "1.27 eV, 108% of their mean size (0.13 eV without RPBE)", "signs": "agree"}, "in_rev-vdW-DF2": {"bonded": "Al to 2 Al and 1 Ni; N to 1 Al (×2)", "bonded_on_the_clean_face": "Al to 2 Al and 1 Ni; N to 1 Al (×2)", "bonds_to_the_slab_Å": {"Al1–Ni(s)": [2.45], "Al1–Al(s)": [2.84, 2.84], "N15–Al(s)": [2.07], "N24–Al(s)": [2.04]}, "own_bonds_Å": {"Al1–N6": 1.83, "C2–N6": 1.45, "N6–C7": 1.44, "Al1–N15": 1.96, "C11–N15": 1.47, "N15–C16": 1.48, "Al1–N24": 1.98, "C20–N24": 1.47, "N24–C25": 1.48}, "bader_charge_e": -0.38, "bader_charges_e": {"Al1": 2.24, "C2": 0.36, "N6": -1.38, "C7": 0.37, "C11": 0.3, "N15": -1.48, "C16": 0.28, "C20": 0.3, "N24": -1.48, "C25": 0.28}, "work_function_eV": {"the_layer_alone": 3.48, "with_it": 3.36}, "to_the_nearest_spectators_Å": ["H14–H(l) 2.11", "H10–H(l) 2.18"], "structure_Å": "Al1 0.00 0.00 1.99; C2 0.07 -0.39 4.81; H3 -0.07 -1.28 5.46; H4 -0.90 0.10 4.71; H5 0.73 0.31 5.38; N6 0.64 -0.75 3.53; C7 1.94 -1.32 3.68; H8 2.67 -0.63 4.16; H9 2.36 -1.62 2.71; H10 1.91 -2.23 4.32; C11 -2.80 0.95 2.74; H12 -2.61 0.98 3.83; H13 -2.64 1.94 2.31; H14 -3.87 0.71 2.57; N15 -1.96 -0.05 2.06; C16 -2.37 -1.38 2.56; H17 -2.23 -1.45 3.66; H18 -3.43 -1.58 2.33; H19 -1.78 -2.18 2.08; C20 -0.22 2.96 2.68; H21 -0.37 2.71 3.75; H22 0.33 3.92 2.62; H23 -1.18 3.13 2.19; N24 0.55 1.91 1.99; C25 1.91 1.93 2.56; H26 1.88 1.74 3.65; H27 2.55 1.16 2.08; H28 2.39 2.91 2.38; Al(s) 0.40 1.95 -0.04; Al(s) -2.02 0.18 0.01; Ni(s) 0.41 -0.61 -0.35; H(l) -5.47 -0.59 2.97; H(l) 2.29 -4.17 3.40"}, "run_times": ["a search for a fragment's layers with the learned potential PET-MAD (274 atoms): 4,321 s on 16 vCPUs (AMD EPYC).", "anneals by molecular dynamics, and relaxations with a learned potential, and not DFT (166 atoms): 145 s on one shared H100.", "relaxations with a learned potential, and not DFT, 2 runs (166 to 194 atoms): 2 to 3 s each on one shared H100.", "rev-vdW-DF2 relaxation of a slab in our DFT code, 10 runs (166 to 194 atoms): 86 to 1,444 s each on 16 vCPUs (AMD EPYC, Intel Xeon).", "rev-vdW-DF2 single point on a slab in our DFT code, with a search for lower electronic states, 4 runs (166 to 194 atoms): 94 to 852 s each on 16 vCPUs (AMD EPYC, Intel Xeon).", "a search for a fragment's poses with the learned potential PET-MAD (140 atoms): 2,565 s on 16 vCPUs (AMD EPYC).", "a search for a fragment's poses among spectators with the learned potential PET-MAD (194 atoms): 4,225 s on 16 vCPUs (Intel Xeon).", "r²SCAN+rVV10 single point on a slab in our DFT code, with a search for lower electronic states, 4 runs (166 to 194 atoms): 381 to 1,139 s each on 16 vCPUs (AMD EPYC, Intel Xeon).", "optB88-vdW single point on a slab in our DFT code, with a search for lower electronic states, 4 runs (166 to 194 atoms): 86 to 322 s each on 16 vCPUs (AMD EPYC, Intel Xeon).", "RPBE single point on a slab in our DFT code, with a search for lower electronic states, 4 runs (166 to 194 atoms): 63 to 350 s each on 16 vCPUs (AMD EPYC, Intel Xeon).", "rev-vdW-DF2 force constants of an adsorbate by finite differences in our DFT code, 5 runs (194 atoms): 976 to 2,045 s each on 16 vCPUs (AMD EPYC, Intel Xeon).", "rev-vdW-DF2 relaxation with a molecule's height held in our DFT code, with the learned potential PET-MAD choosing the steps, 2 runs (194 atoms): 340 to 863 s each on 16 vCPUs (AMD EPYC, Intel Xeon).", "a run of our DFT code that needed more memory, 2 runs (166 to 194 atoms): 281 to 1,009 s each on 16 vCPUs (AMD EPYC, Intel Xeon).", "rev-vdW-DF2 single point on a slab in our DFT code, with a search for lower electronic states, 2 runs (166 to 194 atoms): 320 to 324 s each on 32 vCPUs (AMD EPYC)."]}